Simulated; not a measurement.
{"step": "SiHCH3* → CH3* + SiH*", "face": "TiSi(210)", "about": "Part of a network of reactions for the thermal atomic layer deposition of TiSi on itself. The slab was cut from the crystal at rev-vdW-DF2's lattice (a = 6.520, b = 3.632, c = 4.994 Å), and is 8.2 Å thick, with its lowest 56% of atoms held and Si outermost. In rev-vdW-DF2 it had the lowest surface energy of 38 endings of 9 low-index faces that aren't polar, each in its smallest cell, at chemical potentials midway between those of the film's equilibria with its two neighbouring solids. In rev-vdW-DF2's tests of this slab with Cl, CO and an adatom, a finer k-mesh than the energies' moved an energy of adsorption by up to 0.005 eV (0.3%), a wider cell (where the site was the same) by 0.006 eV (0.4%), and more held layers by 0.03 eV (1.6%), where the percentages are of those energies' mean size.", "method": "Plane-wave PAW DFT in our DFT code. rev-vdW-DF2 made the structures and vibrations, from starts that learned potentials proposed, and r²SCAN+rVV10, optB88-vdW and RPBE are single points on those structures. optB88-vdW is close kin to rev-vdW-DF2, so their agreement shows little, and RPBE has no dispersion, so it binds large fragments too weakly. A star marks what is adsorbed. Each fragment is alone in its cell on a clean face, where a film that grows is crowded and rough. Energies are electronic, with no zero-point energy unless they say so. The slab is Ti32Si32, with its lowest 36 atoms held, in a cell of 0.97 nm² by 25 Å, with a dipole correction. Its k-mesh is 2×2 shifted for structures and 3×3 shifted for energies, which are extrapolated from a Gaussian smearing of 0.2 eV. Each energy had a search for lower electronic states. rev-vdW-DF2's also tested for a magnet, and the other methods have spin only where it found one. Wavenumbers are with the slab held still, so by the reduced mass the stretch of a bond to one of its atoms is too low, by up to about half where that atom is much the lighter. Reactants and products are each at their lowest found, and apart, from runs that aren't among those timed here. Atoms count as bonded within 1.22 times the sum of their covalent radii plus 0.1 Å, and hollows of different stacking aren't told apart.", "search": "The learned potential PET-MAD began 18 scans and 40 guesses with the bonds half made, and refined the lowest, which it also tried at 24 other places. Another learned potential climbed from 32 copies of the lowest tops. DFT tried 4 of the lowest paths, and a lower one may exist. Moves between sites and conformers are taken to be faster than the step. One calculator jumped between all these structures, which is the likely cause of any warning on its trajectory's energy.", "known_errors": ["Against 15 barriers of small molecules on Ru, Rh, Ir and NiAl, derived from measurements (three are those of functionals that match molecular beams, one of them RPBE), the mean absolute error was 0.41 eV (46% of the mean size) in rev-vdW-DF2, 0.50 (55%) in r²SCAN+rVV10, 0.35 (39%) in optB88-vdW and 0.16 (18%) in RPBE. On average rev-vdW-DF2 put the 7 from the gas 0.56 eV (77%) too low, the 5 splittings on the surface 0.29 eV (31%) too low and the 3 recombinations 0.28 eV (22%) too high. In rev-vdW-DF2, 29 differences between them of over 0.2 eV (0.87 on average) were 58% off, and 86% had the right sign. So rev-vdW-DF2 missed our pass mark (0.2 eV and 25%, with differences under 50% off and 85% right in sign). RPBE met it. Trends between faces are barely tested. No measured case had a halogen, a precursor or a large ligand, or was on Mo or a silicide.", "A random 162 steps were searched again on PET-MAD alone, about three times as hard and from another seed. In rev-vdW-DF2 its top was over 0.1 eV lower (about 14% of a typical barrier) in 24, and that much higher in 11. Only 10 of the lower ones were converged saddles that lead to the products, and those were at most 0.5 eV lower.", "As a test of the program alone, VASP made r²SCAN+rVV10 single points on the same structures for 1099 steps of smaller fragments without spin. Its barriers differed from our DFT code's by a mean 0.004 eV (0.6% of their mean size), and by at most 0.03."], "outcome": "The top is a saddle that was converged on DFT's forces, with a negative curvature along its mode. DFT relaxations from its two sides gave the structures before and after it. Those could stop at 0.05 eV/Å, so either may be a shelf and no true minimum.", "top_above_the_reactants_eV": {"rev-vdW-DF2": 1.25, "r²SCAN+rVV10": 1.43, "optB88-vdW": 1.24, "RPBE": 1.49, "range": "0.25 eV, 18% of their mean size (0.19 eV without RPBE)"}, "reaction_energy_eV": {"rev-vdW-DF2": 0.7, "r²SCAN+rVV10": 0.82, "optB88-vdW": 0.73, "RPBE": 1.03, "range": "0.33 eV, 40% of their mean size (0.12 eV without RPBE)", "signs": "agree"}, "rates": {"about": "By transition-state theory, at kT/h over the highest in free energy of the top and the two sides, with no tunnelling, diffusion or count of equivalent paths. Where two fragments meet, a constant is per site, and is to be multiplied by both coverages. The adsorbate's atoms vibrate harmonically on a rigid slab, with imaginary modes and those under 50 cm⁻¹ raised to that, which understates the entropy of what is loosely bound.", "°C": [200, 300, 400], "forward": {"rev-vdW-DF2_zero_point_change_to_the_top_eV": -0.1, "rev-vdW-DF2_prefactor_over_the_top_at_300_°C_per_s": "3.7e+12", "log10_rate_constant_per_s": {"rev-vdW-DF2": [0.2, 2.4, 4.0], "r²SCAN+rVV10": [-1.7, 0.9, 2.7], "optB88-vdW": [0.3, 2.5, 4.0], "RPBE": [-2.4, 0.3, 2.2], "range": [2.7, 2.2, 1.8], "range_without_RPBE": [2.0, 1.6, 1.3]}}, "backward": {"rev-vdW-DF2_zero_point_change_to_the_top_eV": -0.05, "rev-vdW-DF2_prefactor_over_the_top_at_300_°C_per_s": "1.6e+13", "log10_rate_constant_per_s": {"rev-vdW-DF2": [7.8, 8.8, 9.5], "r²SCAN+rVV10": [7.2, 8.3, 9.1], "optB88-vdW": [8.2, 9.1, 9.8], "RPBE": [8.7, 9.5, 10.1], "range": [1.5, 1.2, 1.0], "range_without_RPBE": [1.0, 0.8, 0.7]}}}, "in_rev-vdW-DF2": {"apart": {"SiHCH3*": "Si to 1 Si and 2 Ti; H to 1 Ti", "CH3*": "C to 1 Si and 2 Ti; H to 1 Ti", "SiH*": "Si to 1 Si and 2 Ti; H to 1 Ti"}, "along_the_path": {"before": {"eV_against_the_top_on_the_structures_mesh": -1.02, "parting_C1–Si5_Å": 1.9, "bonded": "Si to 1 Si and 2 Ti; H to 1 Ti"}, "top": {"eV_against_the_top_on_the_structures_mesh": 0.0, "parting_C1–Si5_Å": 2.93, "bonded": "C to 1 Ti; Si to 2 Si and 2 Ti; H to 1 Ti"}, "after": {"eV_against_the_top_on_the_structures_mesh": -0.06, "parting_C1–Si5_Å": 3.66, "bonded": "C to 1 Ti; Si to 2 Si and 2 Ti; H to 1 Ti"}}, "at_the_top": {"bonds_to_the_slab_Å": {"C1–Ti(s)": [2.14], "Si5–Si(s)": [2.58, 2.82], "Si5–Ti(s)": [2.58, 2.6], "H6–Ti(s)": [1.94]}, "own_bonds_Å": {"C1–H2": 1.1, "C1–H3": 1.13, "C1–H4": 1.1, "Si5–H6": 1.58}, "bader_charge_e": -0.71, "bader_charges_e": {"C1": -0.45, "H2": 0.01, "H3": -0.03, "H4": 0.01, "Si5": 0.38, "H6": -0.64}, "work_function_eV": {"clean": 4.59, "with_it": 4.66}, "d_band_centre_of_the_bonded_atoms_when_clean_eV": 1.03, "largest_move_of_a_slab_atom_Å": 0.34, "wavenumbers_cm-1": "86i 99 146 198 244 246 371 455 505 530 1010 1112 1304 1379 1620 2686 2981 3041", "structure_Å": "C1 0.00 0.00 2.02; H2 -0.98 -0.12 2.51; H3 0.46 -1.03 1.98; H4 0.66 0.61 2.65; Si5 -0.54 2.79 1.30; H6 1.02 2.67 1.12; Ti(s) 0.27 -0.31 -0.08; Si(s) -1.35 1.51 -0.79; Ti(s) 0.97 2.74 -0.81; Ti(s) -1.98 4.10 -0.40; Si(s) 0.29 5.14 -0.01"}}, "run_times": ["a search for a fragment's poses with the learned potential PET-MAD (70 atoms): 133 s on 16 vCPUs (Intel Xeon).", "a search for a step's saddles with the learned potential PET-MAD (70 atoms): 497 s on 16 vCPUs (Intel Xeon).", "rev-vdW-DF2 search for a saddle and its ends in our DFT code, with the learned potential PET-MAD choosing the steps, 2 runs (70 atoms): 287 to 651 s each on 16 vCPUs (AMD EPYC, Intel Xeon).", "rev-vdW-DF2 relaxation of a slab in our DFT code (64 atoms): 52 s on 16 vCPUs (Intel Xeon).", "rev-vdW-DF2 single point on a slab in our DFT code, with a search for lower electronic states, 3 runs (64 to 70 atoms): 60 to 293 s each on 16 vCPUs (AMD EPYC, Intel Xeon).", "r²SCAN+rVV10 single point on a slab in our DFT code, with a search for lower electronic states, 2 runs (64 to 70 atoms): 104 to 346 s each on 16 vCPUs (AMD EPYC, Intel Xeon).", "optB88-vdW single point on a slab in our DFT code, with a search for lower electronic states, 2 runs (64 to 70 atoms): 32 to 72 s each on 16 vCPUs (AMD EPYC, Intel Xeon).", "RPBE single point on a slab in our DFT code, with a search for lower electronic states, 2 runs (64 to 70 atoms): 30 to 32 s each on 16 vCPUs (AMD EPYC, Intel Xeon).", "searches for saddles and their ends with a learned potential, and not DFT (70 atoms): 22 s on one shared H100.", "rev-vdW-DF2 force constants of an adsorbate by finite differences in our DFT code (70 atoms): 426 s on 16 vCPUs (AMD EPYC)."]}